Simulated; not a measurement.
{"formula": "C8H15ClN4O3", "space_group": "P-1", "property": "band gap", "method": {"name": "HSE06, without phonons or spin–orbit coupling, but for the values that name the coupling", "program": "dft", "known_error": ""}, "notes": ["HSE06's band edges were sought on its k-mesh, at points where the ground state's bands lie at or near their edges, and where its own levels pointed to a narrower gap. So a place that symmetry doesn't fix is usually taken from those bands, and is only rough.", "Coordinates of k are in the reciprocal axes of the conventional cell."], "values": {"band_gap_eV": 3.27, "gap_type": "indirect", "valence_top_at": "zone-boundary point k = (0.5, −0.5, 0.5)", "conduction_bottom_at": "Γ", "least_direct_gap_eV": 3.35, "least_direct_gap_at": "near k = (0.2, 0.32, −0.18)", "band_gap_with_spin_orbit_eV": 3.27}, "structure": {"cell": {"a": 6.334, "b": 8.875, "c": 11.027, "alpha": 114.14, "beta": 93.74, "gamma": 100.01}, "sites": [["C", "2i", 0.1387, 0.2047, 0.477], ["C", "2i", 0.2069, 0.3924, 0.555], ["C", "2i", 0.2108, 0.3824, 0.7784], ["C", "2i", 0.2301, 0.4747, 0.7024], ["C", "2i", 0.2731, 0.6517, 0.7731], ["C", "2i", 0.2738, 0.63, 0.9819], ["C", "2i", 0.2729, 0.5438, 0.3061], ["C", "2i", 0.2951, 0.7285, 0.9117], ["H", "2i", -0.0012, 0.1719, 0.4001], ["H", "2i", 0.0924, 0.1409, 0.5399], ["H", "2i", 0.0739, 0.0039, 0.1305], ["H", "2i", 0.1829, 0.2461, 0.7371], ["H", "2i", 0.2005, 0.1564, 0.0214], ["H", "2i", 0.2017, 0.3066, 0.3015], ["H", "2i", 0.2165, 0.3852, 0.9632], ["H", "2i", 0.2692, 0.1527, 0.4256], ["H", "2i", 0.2625, 0.1061, 0.8753], ["H", "2i", 0.2901, 0.7284, 0.7177], ["H", "2i", 0.2894, 0.6776, 0.09], ["H", "2i", 0.3186, 0.0623, 0.1948], ["H", "2i", 0.3272, 0.8649, 0.9664], ["H", "2i", 0.338, 0.7499, 0.4898], ["H", "2i", 0.376, 0.7931, 0.3512], ["O", "2i", 0.159, 0.1561, 0.9338], ["O", "2i", 0.2016, 0.0985, 0.1584], ["O", "2i", 0.2615, 0.4855, 0.1826], ["N", "2i", 0.2315, 0.4333, 0.3657], ["N", "2i", 0.2328, 0.4616, 0.9129], ["N", "2i", 0.2483, 0.4954, 0.4997], ["N", "2i", 0.3185, 0.7096, 0.3889], ["Cl", "2i", 0.4406, 0.0145, 0.7155]], "relaxed_in": "r²SCAN+rVV10", "starting_structure": "a measured one from the Crystallography Open Database"}, "ground_state": {"method": "r²SCAN+rVV10", "program": "dft", "energy_above_hull_meV_per_atom": 162, "band_gap_eV": 2.48, "magnetic_order": "none"}, "notes_on_the_results": {"notes": ["Spin–orbit coupling doesn't change the gap in r²SCAN on this structure, and so is taken not to change HSE06's.", "The remaining notes are on the crystal's structure and ground state.", "Its volume ends 7% smaller than in the measured structure from which it began. The calculation leaves out thermal and zero-point expansion."]}, "run_times": {"this_property": ["HSE06 single point with band energies (62 atoms, 24 k-points, bands at 5 k-points): 55 s on 32 vCPUs (Intel Xeon).", "r²SCAN single point, 2 runs (62 atoms): 12 s (24 k-points) and 27 s (72 k-points) on 16 vCPUs (Intel Xeon).", "r²SCAN single point with band energies, 2 runs (62 atoms, 24 k-points): 22 s (bands at 44 k-points) and 45 s (bands at 110 k-points) on 16 vCPUs (Intel Xeon).", "r²SCAN+SOC single point with band energies (62 atoms, 24 k-points, with a search for the band edges over many further k-points): 30 s on 16 vCPUs (Intel Xeon).", "Together these used 66 vCPU-minutes.", "Of these, the runs added for a study of the band edges with spin–orbit coupling (methods run: r²SCAN, r²SCAN+SOC) used 36 vCPU-minutes.", "A calculation may also rest on runs that weren't added for it."]}}